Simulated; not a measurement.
{"formula": "Rb2Bi2(SeO3)3F2", "space_group": "Cm", "property": "point defect", "of": {"defect": "F on O's site", "site": ["O", "2a", 0.9415, 0, 0.4246]}, "method": {"name": "HSE06 supercell at one k-point, with the atoms held where r²SCAN left them after a search in PBEsol, and corrected for its size", "program": "VASP 6.6.1, with our DFT code for the band gap and the permittivities, and pydefect 0.10.1 for the correction"}, "notes": ["A charge more negative than −1 would be unusual for this defect, and isn't counted. Its last electrons may be trapped on the host's atoms beside it.", "Only the nearest neighbours are listed, so longer bonds may be left out.", "The remaining notes are on the crystal's structure and ground state.", "With spin–orbit coupling a gap in r²SCAN is usually too narrow, so it needn't be nearer the real one than the gap without."], "caution": "Some of these results are doubtful; see the notes after them.", "values": {"host_band_gap_eV": 4.53, "stable_charges": [1, 0, -1], "further_charges_may_be_stable": true, "transition_levels": [{"charges": "+1/0", "above_valence_band_eV": 2.45, "below_conduction_band_eV": 2.07}, {"charges": "0/-1", "above_valence_band_eV": 2.68, "below_conduction_band_eV": 1.85}]}, "structure": {"cell": {"a": 13.189, "b": 5.971, "c": 7.719, "beta": 92.91}, "sites": [["Rb", "2a", 0, 0, 0], ["Rb", "2a", 0.4246, 0, 0.3419], ["Bi", "2a", 0.1151, 0, 0.5226], ["Bi", "2a", 0.7115, 0, 0.1821], ["Se", "2a", 0.3088, 0, 0.8973], ["Se", "2a", 0.6117, 0, 0.7498], ["Se", "2a", 0.8432, 0, 0.5623], ["O", "2a", 0.1878, 0, 0.8135], ["O", "2a", 0.5843, 0, 0.9635], ["O", "2a", 0.9415, 0, 0.4246], ["O", "4b", 0.0378, 0.2849, 0.6683], ["O", "4b", 0.2723, 0.2842, 0.4775], ["O", "4b", 0.3092, 0.2237, 0.0357], ["F", "4b", 0.0973, 0.2522, 0.2669]], "relaxed_in": "r²SCAN", "starting_structure": "a measured one from the Crystallography Open Database"}, "ground_state": {"method": "r²SCAN", "program": "our DFT code", "energy_above_hull_meV_per_atom": 0, "magnetic_order": "none"}, "notes_on_the_results": {"notes": ["Charges from +1 to −3 were calculated, in a supercell of 54 atoms whose images lie 9.8 Å apart. There, at one mean-value k-point, away from Γ, VASP relaxed 20 defect structures with PBEsol, and then, with r²SCAN, the best at each charge that the defect held. A relaxation stops, often at its first step in the second functional, once it is predicted to gain under 4 meV more in the first or 8 meV in the second, and that gain is counted. One that runs out of steps may have up to 50 meV left. The size correction (after Kumagai and Oba) uses a static permittivity of 11 to 39 by axis. Of three sites it is on the one that is lowest at a charge of +1, by 0.05 and 0.06 eV in PBEsol. Its other charges were started only there, and on another site its levels may differ. Of the six sites that O has, only three were calculated.", "VASP then ran HSE06 on five of the defect's structures and on the perfect cell, with the atoms held. Those are the states that were stable in r²SCAN or might become so, and the hybrid hasn't tested any other charge. The valence-band top is the perfect cell's highest level, moved by r²SCAN's step from its k-point to the true top, and the gap of 4.5 eV is HSE06's by our DFT code. These values leave out spin–orbit coupling, which narrows the ground state's gap by 0.69 eV.", "The study in r²SCAN has these doubts. At a charge of −3, but for the move of the conduction-band bottom to HSE06's, electrons are bound hardly more deeply than in the perfect crystal, if at all, and may lie on the host. So that charge isn't counted. Whether a charge more negative than −1 is stable isn't known, since that turns on an energy that this method can't give. The hybrid ran only on its structures, so a level beside a charge of −3 isn't settled here either.", "As the Fermi level rises through the gap, the defect's charge seems to go from +1 to 0, then −1, then −3. (+1/0) lies 2.45 eV above the valence-band top and 2.07 eV below the conduction-band bottom. (0/−1) lies 2.68 eV above the valence-band top and 1.85 eV below the conduction-band bottom. (−1/−3) isn't settled, and came out 3.07 eV above the valence-band top and 1.46 eV below the conduction-band bottom. It takes more than one electron at once (negative U), and there the charge −2 lies 0.34 eV higher.", "Counting from the valence-band top, the study from r²SCAN's energies, in the same gap, has (+1/0) at 2.29 eV; (0/−1) at 2.63 eV; (−1/−3) at 2.95 eV. Not all of that study's levels are settled.", "At a charge of +1, it has 1 Se at 1.89 Å, where O had 1 Se at 1.72 Å and 1 Bi at 2.37 Å (of which 1 Bi is now 2.73 Å away). At a charge of 0, with one unpaired electron and 58% of the atoms' spin on one Se, it has 1 Bi at 2.22 Å, 1 Se at 2.60 Å, 2 F at 2.62 Å and 3 Rb at 2.94 to 3.04 Å, where O had 1 Se at 1.72 Å, 1 Bi at 2.37 Å and 2 Rb at 3.06 Å, and lies 0.4 Å off the site. At a charge of −1, it has 1 Bi at 2.19 Å, 3 Rb at 2.65 to 2.96 Å and 1 Se at 2.81 Å, where O had 1 Se at 1.72 Å, 1 Bi at 2.37 Å and 2 Rb at 3.06 Å (of which 1 Bi is now 3.67 Å away), and lies 1.3 Å off the site. At a charge of −3, it has 1 Bi at 2.21 Å and 3 Rb at 2.81 to 2.95 Å, where O had 1 Se at 1.72 Å, 1 Bi at 2.37 Å and 2 Rb at 3.06 Å (of which 1 Bi is now 3.51 Å away and 1 Se is now 3.29 Å away), and lies 1.0 Å off the site, and one Se atom has moved 1.4 Å away from the defect's site.", "The charge 0 is stable by only 0.11 eV, which is within this method's error, so it may not be stable at all. In such a compound of Bi, HSE06's gap may be too wide as well as too narrow, and the levels' depths err with it.", "The remaining notes are on the crystal's structure and ground state.", "Without spin–orbit coupling, a wide gap in r²SCAN of an oxide of Bi is typically within about 10% of the measured edge of absorption."], "on_the_method": {"known_error": "This sort of defect wasn't checked systematically, but donors' levels deeper than 0.1 eV were 0.3 eV from measured ones on average, and anion vacancies' 0.5 eV."}}, "run_times": {"this_property": ["Our DFT code, r²SCAN single point (18 atoms, 36 k-points): 13 s on 4 vCPUs (AMD EPYC).", "Our DFT code, HSE06 single point with band energies (18 atoms, 30 k-points, bands at 3 k-points): 82 s on 16 vCPUs (AMD EPYC).", "Our DFT code, r²SCAN single point with band energies (18 atoms, 75 k-points, bands at 4 k-points): 53 s on 4 vCPUs (Intel Xeon).", "Our DFT code, r²SCAN DFPT Γ-point phonons, permittivity and Born charges with their ground state (18 atoms, 36 k-points, further k-points of its own for the field's response): 70 s on 16 vCPUs (AMD EPYC).", "pydefect, finite-size charge corrections, 25 runs: 2 to 4 s each on 4 vCPUs, summing to 60 s.", "Its runs, timed or not, include those on the perfect crystal, and the semilocal search for the defect's structures."]}}